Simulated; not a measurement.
{"property": "how strain changes a hop's barrier", "host": "zinc-blende BAs", "formula": "BAs", "defect": "an interstitial Pt", "symbol": "Pt_i", "method": "Plane-wave PAW DFT, in a supercell of 256 sites with one k-point away from Γ, Gaussian smearing of 0.01 eV and no symmetry, at 0 K and without vibrations, dispersion or spin–orbit coupling. The starts are the lowest form and the highest saddle of the lowest path for long-range travel that a search with elastic bands had found in r²SCAN, without strain and with an older build. r²SCAN relaxed the atoms to 0.005 eV/Å without strain, and to 0.01 at each strain of the series. The saddle, to twice those forces, came from a minimum-mode search that tested its curvature and order once but not its ends, and was mostly followed by relaxations across that mode and our own Newton steps along it. HSE06 and PBEsol each moved the atoms again, without strain. Each method has its own lattice and elastic constants, and its cutoff's middle is 570 eV in r²SCAN, 390 eV in HSE06 and 390 eV in PBEsol. Each relaxed cell was searched for lower electronic states. A strained one starts from the unstrained structure and magnetic order, so another form may come lower under strain. Dipoles come from the stress less the perfect supercell's, averaged over the defect's own symmetry.", "known_error": "This kind missed its check against measurements. The main methods missed five measured migration volumes, all small, by 93% of their mean size on average. Only one was in a host with a gap, germanium, where r²SCAN has the right sign but over twice the size. No saddle's anisotropy was checked. A migration volume can depend on the supercell's size, mostly in oxides and Ge. In r²SCAN a larger supercell changed 13 of 77 migration volumes by over 10% and 0.5 Å³, with a median of 19% among those. Ten of them were among the 32 in oxides, and two among the five in Ge.", "definitions": "Strain and stress are positive in tension. The conventional cell's a lies along x and its b in the plane of x and y, and tensors are listed as xx, yy, zz, yz, xz and xy. The elastic dipole is minus the formation energy's slope in the strain, with the atoms' chemical potentials fixed. The relaxation volume is that energy's slope in the pressure, where 1 Å³ is 6.24 meV/GPa. It's the crystal's change of volume at a fixed number of sites. An atom's listed neighbours are only its nearest, and may leave out bonds that are over about a tenth longer. The barrier is the saddle's energy over the lowest form's, which needn't lie beside it, and leaves out the defect's formation. The migration dipole is the saddle's less the mean over the lowest form's orientations, and a positive migration volume means that pressure raises the barrier. Under biaxial strain the crystal is a film on the named plane with a free face, and under uniaxial stress a bar along the named direction with free sides, both by linear elasticity. Slopes are for the printed orientation under each equivalent plane or direction. The series takes at each sign the one that lowers the energy most, as if the defect could turn, and does so for the form and the saddle separately, so it gives the easiest copy of this hop, which needn't be enough for long-range travel. The barrier's slopes hold only while a strain splits the lowest form's orientations by less than kT.", "notes": ["This charge needn't be the stable one at a given Fermi level.", "At a uniaxial strain of +1% in r²SCAN, the lowest form may have changed its form, as an atom moved 0.25 Å and its energy is 20 meV lower than the stresses account for."], "host_crystal": {"space_group": "F-43m", "a_b_c_Å": {"r²SCAN": [4.784, 4.784, 4.784], "HSE06": [4.771, 4.771, 4.771], "PBEsol": [4.768, 4.768, 4.768]}, "volume_per_atom_Å3": {"r²SCAN": 13.69, "HSE06": 13.58, "PBEsol": 13.55}, "bulk_modulus_GPa": {"r²SCAN": 141, "HSE06": 146, "PBEsol": 140}, "elastic_constants_in_r²SCAN_GPa": {"C11": 289, "C12": 66, "C44": 157}, "band_gap_eV": {"r²SCAN": 1.38, "HSE06": 1.82, "PBEsol": 1.08}, "gap_under_pressure_meV_per_GPa": {"r²SCAN": -7.1, "HSE06": -6.7, "PBEsol": -7.1}}, "lowest_form": {"charge": 0, "net_spin_μB": 0, "structure_in_r²SCAN": {"point_group_within_0.04_Å": "1", "in_words": "One Pt lies between the sites, with 2 B at 2.04 to 2.11 Å, 1 B at 2.28 Å and 3 As at 2.28 to 2.42 Å. The host's other largest moves are As by 0.49 Å and B by 0.38 Å.", "nearest_atoms_Å": ["Pt 0.00 0.00 0.00", "B 1.04 0.40 1.72", "B -1.76 0.66 -0.95", "B 0.83 -1.90 -0.95", "As -0.61 2.19 0.14", "As 2.27 -0.68 0.35", "As -0.37 -0.67 -2.30"]}, "Bader_charges_and_volumes_in_r²SCAN": "Pt -0.56 e and 17.3 Å³; the perfect host's As -0.22 e and 18.7 Å³; the perfect host's B +0.22 e and 8.7 Å³", "elastic_dipole_eV": {"r²SCAN": [20.5, 22.8, 20.3, -2.0, 3.0, -4.3], "HSE06": [21.2, 22.8, 21.0, -0.1, -0.4, -6.8], "PBEsol": [19.5, 21.6, 19.6, -1.7, 3.3, -3.5]}, "relaxation_volume_Å3": {"r²SCAN": 24.2, "HSE06": 23.8, "PBEsol": 23.1}}, "saddle": {"charge": 0, "net_spin_μB": 0, "structure_in_r²SCAN": {"point_group_within_0.04_Å": "mm2", "in_words": "One Pt lies between the sites, with 1 B at 1.82 Å and 2 As at 2.26 Å. One B has 1 Pt at 1.82 Å and 2 As at 1.95 Å, and lies 0.77 Å from a site of B, which in the perfect crystal has 4 neighbours at a mean 2.07 Å. The host's other largest moves are As by 0.59 Å and As by 0.59 Å.", "nearest_atoms_Å": ["B 0.91 0.00 0.00", "Pt -0.91 0.00 0.00", "As 1.56 -1.29 -1.29", "As 1.56 1.29 1.29", "As -1.32 1.57 -1.57", "As -1.32 -1.57 1.57"]}, "Bader_charges_and_volumes_in_r²SCAN": "Pt -0.88 e and 21.0 Å³; B +0.67 e and 7.6 Å³", "elastic_dipole_eV": {"r²SCAN": [31.6, 24.3, 24.3, -10.4, 0.0, 0.0], "HSE06": [31.4, 24.4, 24.4, -10.5, 0.0, 0.0], "PBEsol": [29.4, 22.9, 22.9, -9.2, 0.0, 0.0]}, "relaxation_volume_Å3": {"r²SCAN": 30.5, "HSE06": 29.4, "PBEsol": 28.6}}, "hop": {"largest_moves_between_its_ends": "Pt by (0.1, -1.4, -1.5) Å", "barrier_eV": {"r²SCAN": 1.06, "HSE06": 1.16, "PBEsol": 1.24}, "migration_dipole_eV": {"r²SCAN": [10.4, 3.1, 3.1, -10.4, 0.0, 0.0], "HSE06": [9.7, 2.8, 2.8, -10.5, 0.0, 0.0], "PBEsol": [9.2, 2.7, 2.7, -9.2, 0.0, 0.0]}, "migration_volume_Å3": {"r²SCAN": 6.3, "HSE06": 5.6, "PBEsol": 5.5}, "slopes_of_the_barrier": {"meV_per_%_of_biaxial_strain": {"(0 0 1), (0 1 0)": {"r²SCAN": -121, "HSE06": -112, "PBEsol": -105}, "(1 0 0)": {"r²SCAN": -14, "HSE06": -9, "PBEsol": -6}}, "meV_per_%_of_strain_under_uniaxial_stress": {"[1 1 0], [1 -1 0], [1 0 -1], [1 0 1]": {"r²SCAN": -59, "HSE06": -55, "PBEsol": -51}, "[0 1 1]": {"r²SCAN": 99, "HSE06": 103, "PBEsol": 91}, "[0 1 -1]": {"r²SCAN": -112, "HSE06": -112, "PBEsol": -97}}}, "classical_rates_with_an_assumed_prefactor_of_1e13_per_s": {"at_400_°C": {"log10_of_hops_per_s": {"r²SCAN": 5.0, "HSE06": 4.3, "PBEsol": 3.7}, "factor_at_1_GPa_of_pressure": {"r²SCAN": 0.51, "HSE06": 0.55, "PBEsol": 0.55}, "range_of_the_methods_in_decades": 1.3}}}, "agreement_of_the_methods": "Each of the defect's volumes and slopes has 3 methods. Of the 8 that aren't close to zero, they agree on every sign, and their range is a median 13% of the largest size.", "series_in_r²SCAN": {"hydrostatic_pressure": {"volume_change_%": [-1.5, 0.0, 1.5], "pressure_GPa": [2.18, 0.0, -2.04], "lowest_form": {"change_in_formation_energy_meV": [324, 0, -325], "mean_distance_from_Pt_to_its_3_nearest_B_Å": [2.136, 2.144, 2.16]}, "saddle": {"change_in_formation_energy_meV": [407, 0, -395], "mean_distance_from_Pt_to_its_1_nearest_B_Å": [1.821, 1.823, 1.825]}, "barrier_eV": [1.147, 1.064, 0.994]}, "biaxial_strain_on_(0 0 1)_unless_another_is_named": {"strain_%": [-2.0, -1.0, 0.0, 1.0, 2.0], "stress_GPa": [-7.02, -3.38, 0.0, 3.12, 6.01], "volume_change_per_unit_strain": 1.54, "lowest_form": {"plane": ["(0 1 0)", "(0 1 0)", null, "(0 0 1)", "(0 0 1)"], "change_in_formation_energy_meV": [619, 307, 0, -347, -682], "mean_distance_from_Pt_to_its_3_nearest_B_Å": [2.133, 2.138, 2.144, 2.163, 2.177]}, "saddle": {"plane": ["(1 0 0)", "(1 0 0)", null, "(0 0 1)", "(0 0 1)"], "change_in_formation_energy_meV": [701, 346, 0, -449, -899], "mean_distance_from_Pt_to_its_1_nearest_B_Å": [1.82, 1.821, 1.823, 1.825, 1.828]}, "barrier_eV": [1.146, 1.103, 1.064, 0.962, 0.848]}, "uniaxial_stress_along_[1 1 0]_unless_another_is_named": {"strain_%": [-1.0, 0.0, 1.0], "stress_GPa": [-3.29, 0.0, 3.1], "volume_change_per_unit_strain": 0.76, "lowest_form": {"direction": ["[1 0 -1]", null, "[1 -1 0]"], "change_in_formation_energy_meV": [111, 0, -247], "mean_distance_from_Pt_to_its_3_nearest_B_Å": [2.144, 2.144, 2.165]}, "saddle": {"direction": ["[0 1 1]", null, "[0 1 -1]"], "change_in_formation_energy_meV": [61, 0, -270], "mean_distance_from_Pt_to_its_1_nearest_B_Å": [1.822, 1.823, 1.824]}, "barrier_eV": [1.014, 1.064, 1.041]}}, "run_times": ["r²SCAN relaxation and search for lower states of the perfect supercell, in the DFT code (256 atoms): 246 s on 32 vCPUs (AMD EPYC).", "r²SCAN relaxation and search for lower states, in the DFT code, 2 runs (257 atoms): 593 to 720 s each on 32 vCPUs (AMD EPYC 9755).", "r²SCAN relaxations and searches for lower states under strain of the perfect supercell, in the DFT code, 8 runs (256 atoms): 311 to 850 s each on 32 vCPUs (AMD EPYC, Intel Xeon).", "r²SCAN relaxations and searches for lower states under strain, in the DFT code (257 atoms): 5,108 s on 32 vCPUs (AMD EPYC 9755).", "r²SCAN saddle search and search for lower states, in the DFT code (257 atoms): 1,858 s on 32 vCPUs (AMD EPYC 9755).", "r²SCAN saddle searches and searches for lower states under strain, in the DFT code (257 atoms): 2,993 s on 32 vCPUs (AMD EPYC 9755).", "HSE06 relaxation and search for lower states of the perfect supercell, in the DFT code (256 atoms): 41 s on one H200.", "HSE06 relaxation and search for lower states, in the DFT code (257 atoms): 70 s on one H100.", "HSE06 saddle search and search for lower states, in the DFT code (257 atoms): 54 s on one H100.", "PBEsol relaxation and search for lower states of the perfect supercell, in the DFT code (256 atoms): 328 s on 16 vCPUs (AMD EPYC 9755).", "PBEsol relaxation and search for lower states, in the DFT code (257 atoms): 313 s on 16 vCPUs (Intel Xeon 6975P-C).", "PBEsol saddle search and search for lower states, in the DFT code (257 atoms): 387 s on 16 vCPUs (Intel Xeon 6975P-C)."]}